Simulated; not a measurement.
{"formula": "LaScNi2", "space_group": "R-3m", "property": "electric field gradients and quadrupole couplings", "method": {"name": "r²SCAN", "program": "our DFT code", "known_error": "In our tests on 74 crystals, 83 quadrupole couplings of various elements lay typically 10% from the measured ones, and within 25% four times in five, though small ones can be far off."}, "notes": ["The gradients are for atoms at rest. Vzz is the tensor's principal value of largest size. A coupling is the size of eQVzz/h, for the isotope's tabulated quadrupole moment Q (Stone, IAEA, INDC(NDS)-0833, 2021).", "The gradient at Ni is less sure than the known error says. In our repeats of gradients over 0.3 × 10²¹ V/m² that passed our other checks, our DFT code's and VASP's sizes differed by over a quarter at 17 of 48 sites of Ni and 12 of 44 of Ir, against 4% of all others."], "caution": "Some of these results are doubtful; see the notes after them.", "values": {"sites": {"La": {"Vzz_1e21_V_per_m2": -4.05, "asymmetry": 0.0, "isotope": "139La", "quadrupole_coupling_size_MHz": 20.2, "highest_NQR_line_MHz": 4.32}, "Sc": {"Vzz_1e21_V_per_m2": 6.37, "asymmetry": 0.0, "Vzz_axis": "along c", "isotope": "45Sc", "quadrupole_coupling_size_MHz": 33.9, "highest_NQR_line_MHz": 7.26}, "Ni": {"Vzz_1e21_V_per_m2": 1.9, "asymmetry": 0.0, "isotope": "61Ni", "quadrupole_coupling_size_MHz": 7.43, "highest_NQR_line_MHz": 3.72}}}, "structure": {"cell": {"a": 4.418, "c": 14.252}, "sites": [["La", "3a", 0, 0, 0], ["Sc", "3b", 0, 0, 0.5], ["Ni", "6c", 0, 0, 0.2076]], "relaxed_in": "r²SCAN", "starting_structure": "a calculated one from the Alexandria database"}, "ground_state": {"method": "r²SCAN", "program": "our DFT code", "energy_above_hull_meV_per_atom": 112, "magnetic_order": "none"}, "notes_on_the_results": {"notes": ["At La and Ni, a coarser mesh of k-points may change the gradient by up to a quarter, or by 0.04 × 10²¹ V/m² where it is small."]}, "run_times": {"this_property": ["Our DFT code, r²SCAN single point with electric field gradients (4 atoms, 12,500 k-points): 36 s on 16 vCPUs (Intel Xeon).", "Our DFT code, r²SCAN single point with electric field gradients (4 atoms, 5,400 k-points): 58 s on 4 vCPUs (Intel Xeon).", "Together these used 13 vCPU-minutes."]}}